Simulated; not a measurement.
{"formula": "Cs2SnTe4", "space_group": "Pnma", "property": "spin–orbit splittings at the band edges", "method": {"name": "r²SCAN with spin–orbit coupling", "program": "dft", "known_error": "In our tests on 11 semiconductors with no atom heavier than tellurium, r²SCAN's split-off energies were typically 5% under the measured ones (in Carrier and Wei, arXiv:cond-mat/0403409), while its gaps are usually too narrow, and its spin splittings have had only one test against measurement (Sakano et al., arXiv:1205.3005)."}, "notes": ["The bands, and so the gap, were made self-consistent with spin–orbit coupling, with no atom moved.", "The crystal has an inversion, which with time reversal keeps every level twofold, so no band's spins are split.", "Coordinates of k are in the reciprocal axes of the conventional cell.", "The remaining notes are on the crystal's structure and ground state.", "Without spin–orbit coupling, a narrow gap in r²SCAN+rVV10 of a compound of Sb, Te, Hg or Tl can be too wide as well as too narrow."], "values": {"r²SCAN_gap_without_the_coupling_eV": 0.87, "r²SCAN_gap_with_the_coupling_eV": 0.8, "valence_top_at": "Γ", "conduction_bottom_at": "near k = (0, 0, 0.17)", "valence_spin_splitting_meV": 0, "valence_spin_splitting_coefficient_α_eV_Å": 0, "conduction_spin_splitting_meV": 0, "conduction_spin_splitting_coefficient_α_eV_Å": 0}, "structure": {"cell": {"a": 12.581, "b": 11.889, "c": 7.771}, "sites": [["Cs", "8d", 0.1434, 0.055, 0.1028], ["Sn", "4c", 0.4372, 0.25, 0.9989], ["Te", "4c", 0.2747, 0.25, 0.7596], ["Te", "4c", 0.3777, 0.25, 0.3372], ["Te", "8d", 0.0732, 0.0695, 0.5897]], "relaxed_in": "r²SCAN+rVV10", "starting_structure": "a calculated one from the Materials Project"}, "ground_state": {"method": "r²SCAN+rVV10", "program": "dft", "energy_above_hull_meV_per_atom": 0, "magnetic_order": "none"}, "notes_on_the_results": {"notes": ["Without the coupling, neither edge is a threefold level that lies clear of the other bands, so no split-off energy is given."]}, "run_times": {"this_property": ["r²SCAN single point, 2 runs (28 atoms): 20 s (12 k-points) and 89 s (54 k-points) on 4 vCPUs (Intel Xeon).", "r²SCAN single point with band energies (28 atoms, 24 k-points, bands at 57 k-points): 67 s on 16 vCPUs (Intel Xeon).", "r²SCAN single point with band energies (28 atoms, 24 k-points, bands at 11 k-points): 41 s on 4 vCPUs (AMD EPYC 9R45).", "r²SCAN+SOC single point with band energies (28 atoms, 16 k-points, with a search for the band edges over many further k-points): 69 s on 16 vCPUs (AMD EPYC).", "Together these used 46 vCPU-minutes."]}}